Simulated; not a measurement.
{"material": "amorphous Y₇₀Al₁₁Zr₁₀Hf₉ oxynitride with 12% N", "nominal_atomic_percent": {"Al": 4.39, "Hf": 3.59, "N": 7.21, "O": 52.87, "Y": 27.95, "Zr": 3.99}, "how_its_cells_were_made": "The learned potential PET-MAD-S 1.6 cooled 6 melts of about 98 atoms (starting temperature 3400 to 4200 K) at 75 to 260 K/ps, with its pressure corrected to DFT's, to 45% of their starting temperature, and then to 300 K in a few ps. VASP, in r²SCAN+rVV10 without spin, then relaxed each glass's atoms and volume at 0 K. Springs kept the hot anions from pairing. So fast a quench leaves more disorder than a real glass has, and the composition may really crystallise or unmix.", "cell": "Number 5 of 6. One cell's values scatter about the glass's.", "atoms_in_the_cell": {"Al": 5, "Hf": 3, "N": 7, "O": 53, "Y": 28, "Zr": 4}, "structure": {"method": "A learned potential's quench, last relaxed in r²SCAN+rVV10 by our DFT code.", "cubic_cell_side_angstrom": 11.204, "positions_angstrom": {"Al": [[2.84, 6.36, 7.31], [6.53, 5.02, 2.93], [5.34, 5.8, 9.71], [10.57, 7.14, 7.07], [2.42, 1.56, 2.27]], "Hf": [[10.89, 10.54, 2.59], [3.25, 3.96, 9.1], [4.66, 0.28, 0.97]], "N": [[2.88, 8.65, 3.6], [9.85, 0.95, 6.16], [2.27, 3.35, 2.46], [5.91, 8.98, 9.05], [0.28, 8.61, 6.16], [4.08, 0.93, 2.9], [4.72, 4.3, 10.58]], "O": [[9.68, 0.93, 2.45], [3.67, 6.25, 5.65], [4.27, 5.77, 8.3], [0.6, 0.06, 8.09], [7.67, 4.21, 6.7], [5.18, 9.83, 4.79], [6.81, 8.49, 2.88], [8.75, 7.82, 0.66], [1.31, 0.34, 3.1], [8.69, 10.0, 8.08], [1.96, 4.92, 10.45], [3.08, 10.5, 9.23], [10.45, 3.43, 1.19], [6.01, 7.62, 6.42], [6.67, 5.94, 4.42], [4.59, 6.89, 2.16], [4.95, 4.27, 2.79], [5.22, 3.39, 5.38], [9.74, 5.88, 3.0], [4.8, 2.91, 8.12], [10.99, 10.22, 0.69], [10.61, 1.28, 10.31], [4.82, 7.06, 10.75], [7.83, 1.73, 8.5], [10.53, 3.11, 8.31], [3.25, 8.14, 7.95], [2.14, 2.28, 9.31], [5.4, 0.33, 7.39], [10.36, 5.26, 10.32], [7.05, 5.84, 1.49], [7.68, 3.66, 3.24], [10.29, 5.4, 6.77], [2.32, 2.29, 5.87], [2.24, 4.62, 7.43], [9.02, 10.03, 3.85], [9.64, 7.23, 8.66], [4.57, 9.49, 0.75], [1.28, 5.15, 4.77], [8.97, 7.54, 5.99], [11.07, 8.58, 3.09], [1.8, 6.33, 2.11], [2.83, 10.43, 6.49], [8.23, 10.82, 10.84], [10.33, 3.6, 4.61], [0.4, 9.08, 9.48], [1.13, 6.92, 7.87], [6.93, 5.8, 8.91], [8.15, 3.44, 10.82], [7.06, 1.18, 4.77], [2.31, 8.12, 10.97], [6.55, 0.76, 1.86], [2.67, 0.82, 0.64], [5.51, 1.0, 10.53]], "Y": [[1.22, 11.16, 10.34], [6.4, 7.81, 0.86], [8.83, 5.24, 5.04], [0.31, 3.34, 10.43], [1.23, 7.37, 4.33], [6.84, 10.55, 3.54], [8.99, 5.07, 0.86], [6.24, 2.91, 9.93], [9.11, 1.9, 4.27], [0.35, 4.41, 2.87], [3.16, 1.14, 7.63], [0.5, 3.62, 6.4], [6.5, 2.11, 6.69], [0.74, 6.82, 10.01], [3.18, 3.96, 4.65], [4.83, 9.47, 6.95], [5.09, 7.65, 4.25], [7.59, 7.85, 7.9], [5.78, 2.33, 3.38], [9.65, 9.86, 5.98], [6.85, 10.98, 9.17], [9.58, 9.23, 10.36], [8.92, 1.5, 0.54], [9.02, 4.79, 8.53], [8.99, 7.9, 2.89], [3.07, 10.72, 4.34], [5.71, 5.34, 6.52], [3.48, 4.85, 1.22]], "Zr": [[2.99, 7.95, 1.72], [1.44, 9.33, 7.68], [9.91, 1.14, 8.11], [4.01, 8.79, 9.87]]}}, "density": {"method": "The volume that VASP's r²SCAN+rVV10 gave after the learned potential's quench.", "known_error": "It was 4% from the measured density (root mean square) in 45 oxide glasses and dense films.", "g_per_cm3": 5.28}, "thermal_conductivity": {"method": "Calculated by the harmonic theory of Allen and Feldman, in r²SCAN+rVV10 without spin, by our plane-wave PAW DFT code. That relaxed the cell's atoms again at its volume, to 0.003 eV/Å, and found its force constants by perturbation theory, at 500 eV and Γ. They were interpolated to 4×4×4 wavevectors, with the long-ranged forces of the Born charges. A mode's diffusivity sums its couplings to the others by the heat flux, and we gave that sum's delta function a Gaussian's standard deviation of 1.1 meV, which is four spacings of the lower half of the modes. The modes have Bose–Einstein statistics, and the structure is frozen at every temperature. Anharmonicity, the long free paths of sound waves, any electrons' heat and a film's interfaces are left out.", "known_error": "It usually reads low, and it failed its check on films. For about 55 bulk oxide glasses at room temperature, it gave a median 0.8 of the measured value, and 0.65 to 1.1 for eight in ten. About a quarter of those were measured as diffusivities, which we multiplied by our own heat capacities. For 19 oxide and nitride films the median was 0.8 too, but that range was 0.5 to 1.6, and it predicted the changes between one laboratory's films no better than assuming none. In–Zn and In–Ga–Zn oxides read 0.45 to 0.75, and no oxide of Hf or Zr could be checked. Other temperatures are nearly unchecked, and the cold values can be much lower still, as Si₃N₄'s was at 100 K.", "at_300_k_w_per_m_k": 0.902, "along_x_y_and_z_at_300_k_w_per_m_k": [0.91, 0.942, 0.855], "by_temperature_w_per_m_k": {"100 K": 0.476, "150 K": 0.65, "200 K": 0.768, "250 K": 0.848, "300 K": 0.902, "400 K": 0.967, "500 K": 1.0, "600 K": 1.02}}, "dielectric_response": {"method": "Perturbation theory in r²SCAN+rVV10 by our DFT code, on a shifted 2×2×2 mesh, with the ions' part from the harmonic modes at Γ. One soft mode can dominate that part in a cell.", "known_error": "These weren't themselves checked against measurements. In 356 oxide cells both constants were a median 2% above those of a method in VASP, whose static constant erred by about 25% against measured oxides. That one was 1.6 to 1.8 times too high for five of nine films with much La or Zr, and only 0.4 to 0.6 of the four highest measured constants, those of Nb₂O₅, SrTa₂O₆, LaLuO₃ and a bismuth borate.", "electronic_dielectric_constant": 4.17, "static_dielectric_constant": 19.3, "mean_born_charges_e": {"Al": 2.7, "Hf": 4.3, "N": -2.9, "O": -2.43, "Y": 3.72, "Zr": 4.63}}, "notes_on_the_results": {"remarks": ["1 of the 6 melts showed Bragg peaks at first, and ended amorphous only when cooled again, faster."]}, "run_times": ["r²SCAN+rVV10 relaxation, perturbation theory with a field and Allen–Feldman sums in our DFT code (100 atoms): 588 s on 16 vCPUs (AMD EPYC)."]}